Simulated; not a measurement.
{"material": "ZrIr₂ on diamond(001)", "family": "contacts to diamond", "design": {"semiconductor": "diamond", "face": "(001)", "contact": "ZrIr2", "termination": null}, "name": "ZrIr₂ on diamond(001)", "semiconductor": "diamond", "semiconductor_face": "(001)", "contact": "ZrIr2", "contact_structure": "relaxed from COD 1522490", "contact_space_group": "Fd-3m", "spin": "none, so any magnetic order is left out", "terminating_element": null, "segregated_element": null, "method": "Periodic cells of alternating semiconductor and contact, each with two interfaces and its own orientation of the contact, which takes the strain. The learned potential PET-MAD chose each cell's endings and arrangement. Our DFT code then relaxed all but the semiconductor's middle in r²SCAN (PAW, 480 eV). A barrier joins r²SCAN's Fermi level to the bulk's HSE06 band edges through the electrostatic potential in that middle, with spin–orbit coupling in the valence edge. It and the interface energy are means of the cell's two interfaces. The interface energy is against the bulk semiconductor and the strained contact, whose strain energy is the learned potential's, at the chemical potentials given, which are in the middle of any range that is left free, and against the pure element for any added atoms. That with no reservoir has each cell at the potentials that favour it least, of those that the two crystals allow. A relaxation has settled once its forces are under 0.12 eV/Å and the next step promises under 0.03 eV, or once they are under 0.35 eV/Å and two steps have gained under 0.03 eV.", "check_against_measurements": {"summary": "This method failed its comparison with measurements on such contacts. Against published hole barriers of 38 contacts on bare or terminated diamond, it was 0.62 eV off (root mean square), and 0.31 eV too high on average. The difference between two contacts or terminations was 0.66 eV off, which ties with the 0.67 eV of predicting none. Compounds and interface energies are unchecked. That comparison came before terminated faces were made to keep their order, and a rerun of most of those cases was no better. The calculated gap is 5.30 eV, against a measured 5.47 (as quoted by Baumann and Nemanich, Journal of Applied Physics 83, 2072, 1998). So these values are this method's, and aren't known to be a real contact's.", "properties": {}}, "notes": ["every interface is clean and at 0 K; the search lets the outer 3 to 4 Å of each crystal mix, which for a reactive metal can take up most or all of the contact, as that may be only 11 Å thick", "the search is short and can miss the lowest arrangement, and the barriers have no image lowering or band bending", "the k-mesh is shifted to leave out the zone's centre, so states at a band's very edge aren't sampled; a negative barrier means that the Fermi level lies in the band, and its size is rough", "VASP supplied the band edges' small steps from the k-mesh to the true extrema, and the spin–orbit shift"], "electron_barrier_eV": 4.19, "hole_barrier_eV": 1.1, "hse06_band_gap_eV": 5.3, "interface_energy_J_per_m2": 3.86, "interface_energy_with_no_reservoir_J_per_m2": 4.16, "values_are": "means over the cells", "cells_without_a_result": 0, "barrier_standard_error_eV": 0.17, "barrier_standard_error_is": "from the difference between a cell's two interfaces", "chemical_potentials_against_the_elements_eV": {"C": 0.0, "Zr": -1.12, "Ir": -0.56}, "cells": [{"contact_face": "(100)", "contact_strains_percent": [-3.6, -3.6], "area_angstrom2": 25.4, "formula": "C79Ir12Zr7", "electron_barrier_eV": 4.24, "hole_barrier_eV": 1.06, "interface_energy_J_per_m2": 3.74, "rough_electron_barriers_at_the_semiconductors_upper_and_lower_faces_from_the_field_in_its_middle_eV": [4.59, 3.9], "k_mesh": [6, 6, 1], "largest_force_eV_per_angstrom": 0.241, "relaxation_settled": true, "thickest_mixed_layer_angstrom": 0.0, "contact_atoms": 19, "contact_atoms_over_3.6_angstrom_from_the_semiconductors": 12, "structure_from_the_learned_potential": {"lattice_angstrom": [[5.035, 0.0, 0.0], [0.0, 5.035, 0.0], [1.201, -0.048, 30.203]], "species": ["Ir", "Ir", "Zr", "Ir", "Ir", "Zr", "C", "C", "C", "C", "C", "C", "C", "C", "C", "C", "C", "C", "C", "C", "C", "C", "C", "C", "C", "C", "C", "C", "C", "C", "C", "C", "C", "C", "C", "C", "C", "C", "C", "C", "C", "C", "C", "C", "C", "C", "C", "C", "C", "C", "C", "C", "C", "C", "C", "C", "C", "C", "C", "C", "C", "C", "C", "C", "C", "C", "C", "C", "C", "C", "C", "C", "C", "C", "C", "C", "C", "C", "C", "C", "C", "C", "C", "C", "C", "Zr", "Ir", "Ir", "Zr", "Ir", "Ir", "Zr", "Ir", "Ir", "Zr", "Ir", "Ir", "Zr"], "cartesian_positions_angstrom": [[3.955, 1.192, -13.772], [3.59, 3.721, -13.602], [1.257, 2.576, -12.871], [2.492, 0.262, -11.742], [5.04, 4.873, -11.71], [3.757, 2.558, -11.062], [2.504, 4.23, -9.723], [0.009, 0.803, -9.718], [2.498, 0.801, -9.709], [0.017, 4.239, -9.704], [3.772, 1.159, -8.911], [1.255, 1.174, -8.913], [1.263, 3.869, -8.914], [3.775, 3.874, -8.911], [1.259, 2.521, -8.106], [3.769, 2.518, -8.084], [1.257, 5.039, -7.908], [3.777, -0.003, -7.904], [2.508, 2.518, -7.173], [-0.002, 2.517, -7.175], [5.036, 5.04, -7.06], [2.513, 5.036, -7.061], [5.036, 3.764, -6.231], [2.517, 1.278, -6.227], [2.52, 3.759, -6.228], [0.004, 1.277, -6.227], [1.26, 3.761, -5.335], [3.778, 3.762, -5.337], [3.78, 1.286, -5.337], [1.259, 1.27, -5.336], [1.262, -0.0, -4.456], [3.772, 5.04, -4.462], [3.782, 2.525, -4.435], [1.257, 2.514, -4.444], [2.518, 2.518, -3.561], [2.518, 0.0, -3.561], [0.0, 2.518, -3.561], [0.0, 0.0, -3.561], [2.518, 3.777, -2.67], [2.518, 1.259, -2.67], [0.0, 3.777, -2.67], [0.0, 1.259, -2.67], [3.777, 1.259, -1.78], [3.777, 3.777, -1.78], [1.259, 1.259, -1.78], [1.259, 3.777, -1.78], [3.777, 2.518, -0.89], [3.777, 5.036, -0.89], [1.259, 2.518, -0.89], [1.259, 5.036, -0.89], [0.0, 0.0, 0.0], [0.0, 2.518, 0.0], [2.518, 0.0, 0.0], [2.518, 2.518, 0.0], [0.0, 1.259, 0.89], [0.0, 3.777, 0.89], [2.518, 1.259, 0.89], [2.518, 3.777, 0.89], [1.259, 3.777, 1.78], [1.259, 1.259, 1.78], [3.777, 3.777, 1.78], [3.777, 1.259, 1.78], [1.259, 0.0, 2.67], [1.259, 2.518, 2.67], [3.777, 0.0, 2.67], [3.777, 2.518, 2.67], [2.518, 2.518, 3.561], [2.518, 0.0, 3.561], [5.036, 2.518, 3.561], [5.036, 0.0, 3.561], [-0.002, 3.751, 4.444], [5.033, 1.27, 4.435], [2.514, 3.786, 4.457], [2.509, 1.264, 4.454], [3.779, 1.255, 5.344], [1.249, 3.776, 5.35], [3.779, 3.781, 5.339], [1.244, 1.261, 5.35], [3.85, -0.006, 6.166], [1.21, 5.038, 6.183], [3.754, 2.525, 6.281], [1.269, 2.516, 6.295], [5.028, -0.009, 7.128], [5.022, 2.528, 7.133], [2.513, 2.518, 7.185], [2.539, 5.024, 7.97], [4.989, 1.274, 8.772], [5.04, 3.757, 8.798], [2.54, 2.503, 9.581], [1.49, 0.072, 10.532], [4.006, -0.022, 10.975], [0.058, 2.431, 11.677], [2.459, 3.487, 12.393], [2.42, 0.982, 12.878], [0.047, 4.942, 13.612], [3.998, 2.448, 14.343], [1.476, 2.67, 14.767], [2.539, 5.037, 15.536]]}, "structure_relaxed_in_r2scan": {"lattice_angstrom": [[5.035, 0.0, 0.0], [0.0, 5.035, 0.0], [1.207, 0.018, 30.292]], "species": ["Ir", "Ir", "Zr", "Ir", "Ir", "Zr", "C", "C", "C", "C", "C", "C", "C", "C", "C", "C", "C", "C", "C", "C", "C", "C", "C", "C", "C", "C", "C", "C", "C", "C", "C", "C", "C", "C", "C", "C", "C", "C", "C", "C", "C", "C", "C", "C", "C", "C", "C", "C", "C", "C", "C", "C", "C", "C", "C", "C", "C", "C", "C", "C", "C", "C", "C", "C", "C", "C", "C", "C", "C", "C", "C", "C", "C", "C", "C", "C", "C", "C", "C", "C", "C", "C", "C", "C", "C", "Zr", "Ir", "Ir", "Zr", "Ir", "Ir", "Zr", "Ir", "Ir", "Zr", "Ir", "Ir", "Zr"], "cartesian_positions_angstrom": [[3.994, 1.264, -13.746], [3.546, 3.77, -13.734], [1.282, 2.566, -12.974], [2.52, 0.263, -11.8], [5.036, 4.767, -11.797], [3.786, 2.506, -11.096], [2.517, 4.228, -9.734], [0.01, 0.825, -9.733], [2.498, 0.792, -9.737], [0.019, 4.265, -9.735], [3.777, 1.166, -8.917], [1.257, 1.178, -8.931], [1.266, 3.876, -8.936], [3.78, 3.877, -8.914], [1.26, 2.528, -8.119], [3.78, 2.52, -8.094], [1.26, 5.043, -7.925], [3.78, 0.006, -7.913], [2.516, 2.525, -7.182], [0.006, 2.527, -7.18], [5.04, 5.044, -7.068], [2.516, 5.044, -7.072], [5.04, 3.77, -6.231], [2.518, 1.282, -6.231], [2.519, 3.77, -6.236], [0.002, 1.284, -6.23], [1.264, 3.76, -5.343], [3.777, 3.769, -5.346], [3.778, 1.283, -5.341], [1.26, 1.273, -5.341], [1.258, -0.002, -4.456], [3.777, 5.042, -4.458], [3.776, 2.528, -4.446], [1.259, 2.518, -4.446], [2.518, 2.518, -3.561], [2.518, 0.0, -3.561], [0.0, 2.518, -3.561], [0.0, 0.0, -3.561], [2.518, 3.777, -2.67], [2.518, 1.259, -2.67], [0.0, 3.777, -2.67], [0.0, 1.259, -2.67], [3.777, 1.259, -1.78], [3.777, 3.777, -1.78], [1.259, 1.259, -1.78], [1.259, 3.777, -1.78], [3.777, 2.518, -0.89], [3.777, 5.036, -0.89], [1.259, 2.518, -0.89], [1.259, 5.036, -0.89], [0.0, 0.0, 0.0], [0.0, 2.518, 0.0], [2.518, 0.0, 0.0], [2.518, 2.518, 0.0], [0.0, 1.259, 0.89], [0.0, 3.777, 0.89], [2.518, 1.259, 0.89], [2.518, 3.777, 0.89], [1.259, 3.777, 1.78], [1.259, 1.259, 1.78], [3.777, 3.777, 1.78], [3.777, 1.259, 1.78], [1.259, 0.0, 2.67], [1.259, 2.518, 2.67], [3.777, 0.0, 2.67], [3.777, 2.518, 2.67], [2.518, 2.518, 3.561], [2.518, 0.0, 3.561], [5.036, 2.518, 3.561], [5.036, 0.0, 3.561], [0.012, 3.761, 4.436], [5.037, 1.275, 4.436], [2.528, 3.775, 4.459], [2.515, 1.262, 4.46], [3.785, 1.264, 5.348], [1.258, 3.774, 5.355], [3.798, 3.771, 5.349], [1.247, 1.262, 5.354], [3.864, -0.0, 6.155], [1.202, 5.038, 6.175], [3.768, 2.517, 6.288], [1.265, 2.517, 6.294], [5.026, 0.008, 7.151], [5.034, 2.516, 7.135], [2.512, 2.514, 7.195], [2.559, 5.015, 7.992], [4.987, 1.265, 8.774], [5.046, 3.776, 8.766], [2.588, 2.484, 9.599], [1.494, 0.066, 10.578], [4.026, -0.045, 11.026], [0.066, 2.418, 11.696], [2.463, 3.46, 12.413], [2.378, 0.966, 12.891], [0.007, 4.957, 13.678], [3.927, 2.397, 14.423], [1.415, 2.72, 14.735], [2.481, 5.076, 15.628]]}}, {"contact_face": "(110)", "contact_strains_percent": [2.3, -3.6], "area_angstrom2": 38.0, "formula": "C132Ir18Zr10", "electron_barrier_eV": 4.15, "hole_barrier_eV": 1.15, "interface_energy_J_per_m2": 3.98, "k_mesh": [6, 4, 1], "largest_force_eV_per_angstrom": 0.219, "relaxation_settled": true, "thickest_mixed_layer_angstrom": 0.0, "contact_atoms": 28, "contact_atoms_over_3.6_angstrom_from_the_semiconductors": 16, "structure_from_the_learned_potential": {"lattice_angstrom": [[5.035, 0.0, 0.0], [0.0, 7.553, 0.0], [1.236, -0.006, 32.486]], "species": ["Ir", "Zr", "Zr", "Ir", "Ir", "Ir", "Zr", "Ir", "Ir", "Zr", "C", "C", "C", "C", "C", "C", "C", "C", "C", "C", "C", "C", "C", "C", "C", "C", "C", "C", "C", "C", "C", "C", "C", "C", "C", "C", "C", "C", "C", "C", "C", "C", "C", "C", "C", "C", "C", "C", "C", "C", "C", "C", "C", "C", "C", "C", "C", "C", "C", "C", "C", "C", "C", "C", "C", "C", "C", "C", "C", "C", "C", "C", "C", "C", "C", "C", "C", "C", "C", "C", "C", "C", "C", "C", "C", "C", "C", "C", "C", "C", "C", "C", "C", "C", "C", "C", "C", "C", "C", "C", "C", "C", "C", "C", "C", "C", "C", "C", "C", "C", "C", "C", "C", "C", "C", "C", "C", "C", "C", "C", "C", "C", "C", "C", "C", "C", "C", "C", "C", "C", "C", "C", "C", "C", "C", "C", "C", "C", "C", "C", "C", "C", "Zr", "Ir", "Ir", "Zr", "Ir", "Ir", "Ir", "Zr", "Zr", "Ir", "Ir", "Ir", "Ir", "Zr", "Zr", "Ir", "Ir", "Ir"], "cartesian_positions_angstrom": [[2.685, 1.234, -14.203], [3.78, 4.006, -14.175], [1.322, 5.925, -13.915], [0.191, 0.992, -13.701], [1.332, 3.161, -12.836], [3.698, 6.654, -12.764], [3.782, 2.268, -11.598], [5.023, 4.844, -11.39], [2.521, 4.892, -11.328], [1.223, 0.126, -11.197], [5.044, 6.263, -9.839], [2.504, 6.197, -9.804], [5.036, 1.698, -9.739], [2.527, 1.695, -9.738], [5.034, 3.426, -9.697], [2.541, 3.416, -9.684], [3.78, 6.306, -9.0], [1.258, 6.285, -8.964], [1.263, 1.368, -8.919], [3.78, 1.363, -8.898], [1.271, 3.674, -8.873], [3.786, 3.699, -8.844], [3.776, 0.026, -8.082], [1.255, 0.024, -8.055], [3.791, 5.017, -8.042], [1.259, 4.992, -8.047], [1.261, 2.516, -7.894], [3.786, 2.518, -7.894], [5.03, 0.011, -7.159], [2.519, 0.006, -7.161], [5.045, 5.025, -7.138], [2.521, 5.022, -7.154], [0.001, 2.508, -7.041], [2.526, 2.514, -7.046], [5.038, 6.297, -6.259], [2.52, 6.287, -6.264], [2.517, 1.241, -6.211], [-0.004, 1.24, -6.203], [5.045, 3.781, -6.202], [2.518, 3.787, -6.204], [3.777, 6.293, -5.361], [1.262, 6.293, -5.36], [1.258, 1.24, -5.327], [3.772, 1.246, -5.322], [3.781, 3.786, -5.331], [1.264, 3.787, -5.321], [3.774, 7.544, -4.448], [1.259, 5.039, -4.447], [3.778, 2.521, -4.443], [1.26, 7.544, -4.448], [3.776, 5.038, -4.45], [1.258, 2.513, -4.444], [2.518, 0.0, -3.561], [2.518, 2.518, -3.561], [2.518, 5.036, -3.561], [0.0, 0.0, -3.561], [0.0, 2.518, -3.561], [0.0, 5.036, -3.561], [2.518, 1.259, -2.67], [2.518, 3.777, -2.67], [2.518, 6.294, -2.67], [0.0, 1.259, -2.67], [0.0, 3.777, -2.67], [5.036, 6.294, -2.67], [3.777, 6.294, -1.78], [3.777, 1.259, -1.78], [3.777, 3.777, -1.78], [1.259, 6.294, -1.78], [1.259, 1.259, -1.78], [1.259, 3.777, -1.78], [3.777, 7.553, -0.89], [3.777, 2.518, -0.89], [3.777, 5.036, -0.89], [1.259, 7.553, -0.89], [1.259, 2.518, -0.89], [1.259, 5.036, -0.89], [0.0, 5.036, 0.0], [0.0, 0.0, 0.0], [0.0, 2.518, 0.0], [2.518, 5.036, 0.0], [2.518, 0.0, 0.0], [2.518, 2.518, 0.0], [0.0, 6.294, 0.89], [0.0, 1.259, 0.89], [0.0, 3.777, 0.89], [2.518, 6.294, 0.89], [2.518, 1.259, 0.89], [2.518, 3.777, 0.89], [1.259, 3.777, 1.78], [1.259, 6.294, 1.78], [1.259, 1.259, 1.78], [3.777, 3.777, 1.78], [3.777, 6.294, 1.78], [3.777, 1.259, 1.78], [1.259, 5.036, 2.67], [1.259, 7.553, 2.67], [1.259, 2.518, 2.67], [3.777, 5.036, 2.67], [3.777, 7.553, 2.67], [3.777, 2.518, 2.67], [2.518, 2.518, 3.561], [2.518, 5.036, 3.561], [2.518, 0.0, 3.561], [5.036, 2.518, 3.561], [5.036, 5.036, 3.561], [5.036, 0.0, 3.561], [5.038, 3.786, 4.442], [2.519, 1.244, 4.442], [5.036, 1.248, 4.446], [2.52, 3.79, 4.437], [0.0, 6.296, 4.473], [2.528, 6.296, 4.474], [3.776, 3.787, 5.323], [1.262, 1.244, 5.33], [3.776, 1.247, 5.33], [1.264, 3.792, 5.322], [3.782, 6.309, 5.385], [1.264, 6.309, 5.375], [3.779, 2.515, 6.165], [1.26, 2.517, 6.163], [1.267, 5.036, 6.259], [3.782, 5.031, 6.258], [3.77, 0.022, 6.288], [1.256, 0.016, 6.288], [5.036, 2.529, 7.006], [2.519, 2.527, 7.014], [5.04, 5.022, 7.158], [2.524, 4.997, 7.159], [2.514, 0.028, 7.184], [5.03, 0.031, 7.201], [5.034, 3.703, 7.966], [2.518, 3.683, 7.993], [5.032, 1.373, 8.009], [2.519, 1.378, 8.036], [2.529, 6.284, 8.081], [5.033, 6.31, 8.12], [1.247, 3.422, 8.809], [3.785, 3.43, 8.824], [1.25, 1.7, 8.85], [3.785, 1.702, 8.857], [1.279, 6.197, 8.917], [3.772, 6.259, 8.962], [2.566, 0.127, 10.319], [1.263, 4.906, 10.446], [3.794, 4.848, 10.516], [5.041, 2.274, 10.719], [0.079, 6.652, 11.889], [2.439, 3.17, 11.964], [3.605, 1.006, 12.818], [2.456, 5.926, 13.043], [5.029, 4.006, 13.298], [1.11, 1.221, 13.327], [4.779, 6.826, 14.494], [2.768, 2.944, 14.517], [1.258, 4.899, 15.508], [2.508, 0.132, 15.806], [5.027, 2.043, 15.804], [3.753, 4.9, 16.105], [2.252, 2.943, 17.099], [0.235, 6.824, 17.117]]}, "structure_relaxed_in_r2scan": {"lattice_angstrom": [[5.035, 0.0, 0.0], [0.0, 7.553, 0.0], [1.331, -0.009, 32.421]], "species": ["Ir", "Zr", "Zr", "Ir", "Ir", "Ir", "Zr", "Ir", "Ir", "Zr", "C", "C", "C", "C", "C", "C", "C", "C", "C", "C", "C", "C", "C", "C", "C", "C", "C", "C", "C", "C", "C", "C", "C", "C", "C", "C", "C", "C", "C", "C", "C", "C", "C", "C", "C", "C", "C", "C", "C", "C", "C", "C", "C", "C", "C", "C", "C", "C", "C", "C", "C", "C", "C", "C", "C", "C", "C", "C", "C", "C", "C", "C", "C", "C", "C", "C", "C", "C", "C", "C", "C", "C", "C", "C", "C", "C", "C", "C", "C", "C", "C", "C", "C", "C", "C", "C", "C", "C", "C", "C", "C", "C", "C", "C", "C", "C", "C", "C", "C", "C", "C", "C", "C", "C", "C", "C", "C", "C", "C", "C", "C", "C", "C", "C", "C", "C", "C", "C", "C", "C", "C", "C", "C", "C", "C", "C", "C", "C", "C", "C", "C", "C", "Zr", "Ir", "Ir", "Zr", "Ir", "Ir", "Ir", "Zr", "Zr", "Ir", "Ir", "Ir", "Ir", "Zr", "Zr", "Ir", "Ir", "Ir"], "cartesian_positions_angstrom": [[2.722, 1.334, -14.144], [3.756, 4.022, -14.215], [1.292, 5.948, -13.859], [0.229, 0.939, -13.765], [1.237, 3.134, -12.812], [3.634, 6.71, -12.722], [3.791, 2.191, -11.616], [4.97, 4.905, -11.423], [2.5, 4.75, -11.307], [1.263, 0.127, -11.156], [5.047, 6.255, -9.841], [2.515, 6.223, -9.842], [5.035, 1.699, -9.737], [2.521, 1.699, -9.733], [5.027, 3.423, -9.699], [2.524, 3.405, -9.678], [3.779, 6.309, -9.015], [1.26, 6.276, -8.975], [1.259, 1.367, -8.901], [3.777, 1.363, -8.902], [1.255, 3.684, -8.868], [3.78, 3.699, -8.852], [3.78, 0.032, -8.083], [1.262, 0.023, -8.067], [3.782, 5.015, -8.058], [1.261, 4.999, -8.051], [1.255, 2.519, -7.896], [3.78, 2.519, -7.898], [5.037, 0.008, -7.165], [2.522, 0.012, -7.165], [5.037, 5.028, -7.155], [2.522, 5.027, -7.157], [-0.001, 2.519, -7.047], [2.519, 2.521, -7.053], [5.037, 6.293, -6.266], [2.519, 6.294, -6.269], [2.516, 1.251, -6.218], [-0.003, 1.247, -6.218], [5.038, 3.79, -6.206], [2.522, 3.79, -6.207], [3.778, 6.299, -5.364], [1.261, 6.302, -5.363], [1.256, 1.244, -5.335], [3.774, 1.243, -5.334], [3.78, 3.788, -5.326], [1.263, 3.791, -5.327], [3.776, 7.549, -4.451], [1.259, 5.045, -4.453], [3.776, 2.514, -4.448], [1.259, 7.552, -4.451], [3.777, 5.044, -4.453], [1.259, 2.516, -4.449], [2.518, 0.0, -3.561], [2.518, 2.518, -3.561], [2.518, 5.036, -3.561], [0.0, 0.0, -3.561], [0.0, 2.518, -3.561], [0.0, 5.036, -3.561], [2.518, 1.259, -2.67], [2.518, 3.777, -2.67], [2.518, 6.294, -2.67], [0.0, 1.259, -2.67], [0.0, 3.777, -2.67], [5.036, 6.294, -2.67], [3.777, 6.294, -1.78], [3.777, 1.259, -1.78], [3.777, 3.777, -1.78], [1.259, 6.294, -1.78], [1.259, 1.259, -1.78], [1.259, 3.777, -1.78], [3.777, 7.553, -0.89], [3.777, 2.518, -0.89], [3.777, 5.036, -0.89], [1.259, 7.553, -0.89], [1.259, 2.518, -0.89], [1.259, 5.036, -0.89], [0.0, 5.036, 0.0], [0.0, 0.0, 0.0], [0.0, 2.518, 0.0], [2.518, 5.036, 0.0], [2.518, 0.0, 0.0], [2.518, 2.518, 0.0], [0.0, 6.294, 0.89], [0.0, 1.259, 0.89], [0.0, 3.777, 0.89], [2.518, 6.294, 0.89], [2.518, 1.259, 0.89], [2.518, 3.777, 0.89], [1.259, 3.777, 1.78], [1.259, 6.294, 1.78], [1.259, 1.259, 1.78], [3.777, 3.777, 1.78], [3.777, 6.294, 1.78], [3.777, 1.259, 1.78], [1.259, 5.036, 2.67], [1.259, 7.553, 2.67], [1.259, 2.518, 2.67], [3.777, 5.036, 2.67], [3.777, 7.553, 2.67], [3.777, 2.518, 2.67], [2.518, 2.518, 3.561], [2.518, 5.036, 3.561], [2.518, 0.0, 3.561], [5.036, 2.518, 3.561], [5.036, 5.036, 3.561], [5.036, 0.0, 3.561], [5.037, 3.787, 4.44], [2.518, 1.245, 4.442], [5.036, 1.246, 4.441], [2.52, 3.789, 4.442], [-0.001, 6.297, 4.471], [2.517, 6.298, 4.471], [3.78, 3.786, 5.322], [1.258, 1.242, 5.323], [3.778, 1.24, 5.322], [1.259, 3.785, 5.322], [3.776, 6.295, 5.376], [1.258, 6.295, 5.376], [3.78, 2.51, 6.156], [1.258, 2.512, 6.16], [1.261, 5.028, 6.263], [3.776, 5.029, 6.264], [3.776, 0.008, 6.278], [1.256, 0.01, 6.277], [5.033, 2.517, 7.007], [2.522, 2.517, 7.004], [5.035, 5.012, 7.162], [2.519, 4.995, 7.161], [2.516, 0.021, 7.18], [5.034, 0.028, 7.195], [5.032, 3.698, 7.96], [2.523, 3.679, 7.978], [5.033, 1.361, 8.011], [2.517, 1.368, 8.012], [2.518, 6.272, 8.084], [5.032, 6.303, 8.123], [1.252, 3.401, 8.786], [3.787, 3.42, 8.808], [1.254, 1.693, 8.844], [3.777, 1.694, 8.848], [1.263, 6.219, 8.948], [3.766, 6.251, 8.952], [2.514, 0.124, 10.267], [1.274, 4.755, 10.412], [3.836, 4.893, 10.536], [5.018, 2.19, 10.726], [0.128, 6.697, 11.834], [2.522, 3.133, 11.926], [3.56, 0.948, 12.866], [2.473, 5.951, 12.977], [5.047, 4.017, 13.325], [1.068, 1.308, 13.262], [4.884, 6.839, 14.451], [2.788, 2.946, 14.475], [1.307, 4.914, 15.531], [2.546, 0.118, 15.772], [5.066, 2.024, 15.763], [3.775, 4.924, 16.007], [2.31, 2.946, 17.061], [0.208, 6.842, 17.081]]}}], "notes_on_the_results": {"notes": ["the search could add or remove atoms at the chemical potentials given, as if from a reservoir, and the interface energy includes what that gained; had the two crystals been their only source, with pure elements left over, the same cells would give 4.16 J/m², or less if those elements reacted in turn"]}, "run_times": ["structure search with the learned potential PET-MAD, 2 runs (98 to 160 atoms): 433 to 1,302 s each on 16 vCPUs (AMD EPYC, Intel Xeon).", "r²SCAN relaxation in our DFT code, 2 runs (98 to 160 atoms): 273 to 355 s each on 16 vCPUs (AMD EPYC).", "r²SCAN single point in our DFT code (98 atoms): 184 s on 16 vCPUs (Intel Xeon).", "r²SCAN single point in our DFT code (160 atoms): 90 s on 16 vCPUs (AMD EPYC)."]}